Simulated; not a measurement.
{"fragment": "Mo((CH3)3CN)2(N(CH3)2)2", "formula": "MoC12H30N4", "covered_by": "NH*, 8 in the cell, or 4.6 a nm²", "face": "Mo(110)", "about": "Part of a network of reactions for the thermal atomic layer deposition of Mo on itself. The slab was cut from the crystal at rev-vdW-DF2's lattice (a = 3.149 Å), and is 6.7 Å thick, with its lowest 50% of atoms held. In rev-vdW-DF2's tests of this slab with Cl, CO and an adatom, a finer k-mesh than the energies' moved an energy of adsorption by up to 0.03 eV (1.5%), a wider cell (where the site was the same) by 0.02 eV (0.8%), and more held layers by 0.02 eV (0.9%), where the percentages are of those energies' mean size. ", "method": "Plane-wave PAW DFT in our DFT code. rev-vdW-DF2 made the structures and vibrations, from starts that learned potentials proposed, and r²SCAN+rVV10, optB88-vdW and RPBE are single points on those structures. optB88-vdW is close kin to rev-vdW-DF2, so their agreement shows little. RPBE has no dispersion, so it binds large fragments too weakly, to the slab and to each other. A star marks what is adsorbed. Energies are electronic, with no zero-point energy unless they say so. PET-MAD ran with D3 dispersion. The slab is Mo100, with its lowest 50 atoms held, in a cell of 1.75 nm² by 25 Å, with a dipole correction. Its k-mesh is 2×2 shifted for structures and 3×3 for energies, which are extrapolated from a Gaussian smearing of 0.2 eV. Each energy had a search for lower electronic states. rev-vdW-DF2's also tested for a magnet, and the other methods have spin only where it found one. In a bond or a structure the slab's atoms are marked (s) and the layer's (l), and z is from the slab's highest atom under the layer alone. Atoms count as bonded within 1.22 times the sum of their covalent radii plus 0.1 Å, and hollows of different stacking aren't told apart. Wavenumbers are with the slab held still, so by the reduced mass the stretch of a bond to one of its atoms is too low, by up to about half where that atom is much the lighter. The layer is held still too, so the stretch of a heavy atom's bond to one of its light atoms can be several times too low. The layer's copies are spectators, and whatever the equation names is added to them. Every structure has that same count, which stay whole on the slab but are arranged anew, and its energy is taken against the layer alone, as its own search arranged it, which needn't be the lowest way. What is added can squeeze the spectators into the rest of a small cell, which can cost more than on a wide face at this coverage. Only a metal atom that is added, bare or in a complex, may bond to spectators, and not if one of its ligands is their like. Any other bond to one counts as another species, and so as another step. Whether such a layer would form, or last at a process's temperature, isn't tested here.", "the_layer_alone_in_rev-vdW-DF2": {"copies_by_their_bonds": {"N to 3 Mo": 6, "N to 4 Mo": 2}}, "known_errors": ["Against 9 binding energies of H, O and small molecules on Ru, Rh and Ir, derived from measurements, the mean absolute error was 0.33 eV (29% of the mean size) in rev-vdW-DF2, 0.49 (43%) in r²SCAN+rVV10, 0.33 (29%) in optB88-vdW and 0.29 (25%) in RPBE. In rev-vdW-DF2, all of them were too strong. RPBE's error is mostly that of NH₃ and two alkanes, which it binds too weakly or not at all. In rev-vdW-DF2, 7 differences between them of over 0.2 eV (0.61 on average) were 25% off, and 100% had the right sign. So rev-vdW-DF2 missed our pass mark (0.2 eV and 25%, with differences under 50% off and 85% right in sign). Trends between faces are barely tested. No measured case had a halogen, a precursor or a large ligand, or was on Mo or a compound.", "In all 26 whole reactions that were checked against tabulated enthalpies (of metal halides, carbonyls and RuO₄), all four methods put the way from the gaseous precursor to the film too far uphill, by a mean 1.6 to 1.9 eV a molecule (47% to 57% of the mean size). Their spread doesn't show this error, and how it's shared among the steps is unknown.", "That check is of clean faces. Among spectators only two values were checked, water's binding among O on Ru and CO's barrier to burning among O on Rh (with 0.44 of a layer, against the measured 0.5), and the mean absolute error was 0.18 eV (20% of the mean size) in rev-vdW-DF2, 0.33 (37%) in r²SCAN+rVV10, 0.18 (21%) in optB88-vdW and 0.27 (30%) in RPBE. These are too few for a pass.", "A lower arrangement may exist. A fragment that is no step's reactant has seldom had such a start.", "Of 161 random states and tops on covered faces, a search twice as long from another seed found one lower by over 0.1 eV for 29 (18%), by 1.12 eV at most, and only a higher one for 25. It found one for 1 of the 2 that had none.", "In 14 random cases with no spin in the narrower cells, VASP's r²SCAN+rVV10 gave the saddles' heights over their two ends within 0.008 eV of this program's on average (1.0% of their mean size), and 0.04 eV at worst."], "search": "The learned potential PET-MAD relaxed 56 starts, and then 32 changes to the lowest. The starts brought the free molecule down onto the layer or into a hole in it, or took its poses from the clean face, so a lower form may lie behind a barrier. Some were set aside, as it broke up (1 start). Another learned potential relaxed the lowest again. DFT relaxed 4 of the proposed structures.", "reaction": "Mo((CH3)3CN)2(N(CH3)2)2(g) → Mo((CH3)3CN)2(N(CH3)2)2*", "its_energy_eV": {"covered": {"rev-vdW-DF2": -3.51, "r²SCAN+rVV10": -3.97, "optB88-vdW": -3.57, "RPBE": 1.0, "range": "4.97 eV, 165% of their mean size (0.46 eV without RPBE)", "signs": "differ, but only by RPBE's"}, "clean": {"rev-vdW-DF2": -4.68, "r²SCAN+rVV10": -5.28, "optB88-vdW": -4.69, "RPBE": -0.43}}, "rise_from_the_clean_face_eV": {"rev-vdW-DF2": 1.18, "r²SCAN+rVV10": 1.3, "optB88-vdW": 1.11, "RPBE": 1.44, "range": "0.33 eV, 26% of their mean size (0.19 eV without RPBE)", "signs": "agree"}, "entrance": "PET-MAD pressed the molecule through the layer onto the slab and lifted it off in several ways, and DFT relaxed only the highest point of the lowest one or two, with the height of its centre held and springs that keep its bonds from stretching far, which can raise it. A point whose layer then moved by over 0.8 Å is passed over, so the easiest way in may be lower. It lay 3.7 Å from the slab, and at -0.34 eV against the free molecule in rev-vdW-DF2. So no clear barrier over the gas was seen, but the potential may hide one further in. The layer moved by up to 0.3 Å in that relaxation, so a point further in may lie higher.", "in_rev-vdW-DF2": {"bonded": "Mo to 4 Mo; N to 1 Mo (×4)", "bonded_on_the_clean_face": "Mo to 4 Mo; N to 1 Mo (×4)", "bonds_to_the_slab_Å": {"Mo1–Mo(s)": [2.68, 2.68, 2.77, 2.86], "N15–Mo(s)": [1.98], "N29–Mo(s)": [2.0], "N34–Mo(s)": [2.21], "N43–Mo(s)": [2.22]}, "own_bonds_Å": {"C2–C6": 1.55, "C6–C7": 1.54, "C6–C11": 1.54, "Mo1–N15": 2.06, "C6–N15": 1.49, "C16–C20": 1.54, "C20–C21": 1.54, "C20–C25": 1.54, "Mo1–N29": 2.06, "C20–N29": 1.49, "Mo1–N34": 2.19, "C30–N34": 1.46, "N34–C35": 1.46, "Mo1–N43": 2.19, "C39–N43": 1.46, "N43–C44": 1.46}, "bader_charge_e": -1.65, "bader_charges_e": {"Mo1": 1.19, "C2": 0.01, "C6": 0.35, "C7": 0.01, "C11": 0.01, "N15": -1.12, "C16": 0.01, "C20": 0.36, "C21": 0.01, "C25": 0.01, "N29": -1.13, "C30": 0.27, "N34": -1.1, "C35": 0.29, "C39": 0.29, "N43": -1.1, "C44": 0.27}, "work_function_eV": {"the_layer_alone": 3.69, "with_it": 3.03}, "wavenumbers_cm-1": "74 75 79 84 98 106 110 134 139 146 181 184 188 190 198 204 208 210 227 238 248 253 257 263 265 268 284 290 295 299 301 331 338 341 359 366 370 404 413 424 433 487 500 510 519 523 530 535 555 764 770 878 881 887 894 902 908 927 929 933 940 993 1000 1002 1005 1007 1008 1058 1060 1107 1108 1119 1121 1140 1145 1167 1169 1173 1174 1184 1201 1316 1323 1324 1330 1347 1348 1352 1358 1373 1377 1396 1397 1400 1408 1411 1413 1415 1419 1424 1426 1429 1435 1437 1438 1443 1455 1456 1471 1474 1480 2807 2809 2817 2821 2851 2856 2857 2866 2868 2870 2881 2884 2924 2925 2929 2933 2954 2960 2966 2978 2982 2986 2989 2994 2994 2999 3047 3060 3062 3065", "to_the_nearest_spectators_Å": ["H24–H(l) 2.02", "H18–H(l) 2.12", "H4–H(l) 2.31"], "structure_Å": "Mo1 0.00 0.00 2.07; C2 -2.36 3.27 3.46; H3 -3.14 3.63 4.15; H4 -2.56 3.70 2.46; H5 -1.40 3.66 3.81; C6 -2.40 1.73 3.39; C7 -1.75 1.16 4.67; H8 -1.81 0.06 4.69; H9 -2.25 1.55 5.57; H10 -0.69 1.45 4.72; C11 -3.89 1.35 3.36; H12 -4.08 0.27 3.42; H13 -4.36 1.74 2.43; H14 -4.41 1.82 4.21; N15 -1.66 1.20 2.21; C16 3.77 -1.24 3.69; H17 3.92 -0.16 3.73; H18 4.31 -1.66 2.83; H19 4.20 -1.67 4.61; C20 2.29 -1.66 3.59; C21 2.34 -3.20 3.71; H22 1.36 -3.67 3.77; H23 2.90 -3.47 4.62; H24 2.88 -3.59 2.84; C25 1.49 -1.07 4.77; H26 1.93 -1.38 5.73; H27 0.45 -1.41 4.74; H28 1.50 0.03 4.73; N29 1.65 -1.21 2.32; C30 0.73 3.07 2.51; H31 0.61 3.15 3.61; H32 -0.27 3.23 2.07; H33 1.41 3.90 2.21; N34 1.28 1.78 2.11; C35 2.63 1.72 2.67; H36 2.62 1.68 3.78; H37 3.22 2.61 2.38; H38 3.14 0.81 2.30; C39 -0.82 -3.03 2.69; H40 0.19 -3.25 2.31; H41 -1.50 -3.87 2.41; H42 -0.78 -3.00 3.80; N43 -1.30 -1.77 2.13; C44 -2.70 -1.66 2.51; H45 -2.84 -1.56 3.61; H46 -3.16 -0.76 2.05; H47 -3.26 -2.57 2.21; Mo(s) -1.69 1.20 0.23; Mo(s) -0.89 -1.42 -0.02; Mo(s) 1.08 1.27 -0.03; Mo(s) 1.81 -1.37 0.33; H(l) 2.40 -5.47 2.25; H(l) 5.58 -0.13 2.08; H(l) -4.44 5.01 2.13"}, "run_times": ["a search for a fragment's layers with the learned potential PET-MAD (158 atoms): 1,638 s on 16 vCPUs (AMD EPYC).", "anneals by molecular dynamics, and relaxations with a learned potential, and not DFT (116 atoms): 90 s on one shared H100.", "relaxations with a learned potential, and not DFT, 2 runs (116 to 163 atoms): 1 to 3 s each on one shared H100.", "rev-vdW-DF2 relaxation of a slab in our DFT code, 8 runs (116 to 163 atoms): 128 to 1,773 s each on 16 vCPUs (AMD EPYC, Intel Xeon).", "rev-vdW-DF2 single point on a slab in our DFT code, with a search for lower electronic states, 4 runs (116 atoms): 83 to 622 s each on 16 vCPUs (AMD EPYC, Intel Xeon).", "a search for a fragment's poses with the learned potential PET-MAD (147 atoms): 1,526 s on 16 vCPUs (AMD EPYC).", "a search for a fragment's poses among spectators with the learned potential PET-MAD (163 atoms): 1,657 s on 16 vCPUs (AMD EPYC).", "r²SCAN+rVV10 single point on a slab in our DFT code, with a search for lower electronic states, 4 runs (116 to 163 atoms): 262 to 840 s each on 16 vCPUs (AMD EPYC, Intel Xeon).", "optB88-vdW single point on a slab in our DFT code, with a search for lower electronic states, 4 runs (116 to 163 atoms): 137 to 216 s each on 16 vCPUs (AMD EPYC, Intel Xeon).", "RPBE single point on a slab in our DFT code, with a search for lower electronic states, 4 runs (116 to 163 atoms): 105 to 312 s each on 16 vCPUs (AMD EPYC, Intel Xeon).", "a run of our DFT code that needed more memory, 3 runs (116 to 163 atoms): 263 to 338 s each on 16 vCPUs (AMD EPYC, Intel Xeon).", "rev-vdW-DF2 single point on a slab in our DFT code, with a search for lower electronic states, 3 runs (116 to 163 atoms): 406 to 722 s each on 32 vCPUs (AMD EPYC, Intel Xeon).", "rev-vdW-DF2 force constants of an adsorbate by finite differences in our DFT code, 8 runs (163 atoms): 1,087 to 5,000 s each on 16 vCPUs (AMD EPYC, Intel Xeon).", "rev-vdW-DF2 relaxation with a molecule's height held in our DFT code, with the learned potential PET-MAD choosing the steps, 2 runs (163 atoms): 656 to 1,637 s each on 16 vCPUs (AMD EPYC, Intel Xeon)."]}